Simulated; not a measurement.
{"formula": "LiScTeSe", "space_group": "P3m1", "property": "Bader charges", "method": {"name": "r²SCAN+rVV10, with Bader's analysis of the density", "program": "our DFT code", "known_error": "In our tests on over 100 crystals, our DFT code's and VASP's mean charges of an element differed by 0.01 e in the median, and by about 0.3 e at most, in perchlorates, where our DFT code's match a calculation with all the electrons."}, "notes": ["A Bader charge is not an oxidation state: in a salt it's usually smaller, and in an alloy it also counts how the atoms share the space.", "Our own script averages the atoms' charges, and gives any maximum of the density on a bond between two like atoms of a non-metal or metalloid to those atoms.", "The values leave out spin–orbit coupling.", "The remaining notes are on the crystal's structure and ground state.", "The gap in r²SCAN+rVV10 is typically 20 to 30% too narrow, by our tests.", "With spin–orbit coupling a gap in r²SCAN+rVV10 is usually too narrow, so it needn't be nearer the real one than the gap without."], "values": {"mean_charges_e": {"Li": 0.88, "Sc": 1.78, "Te": -1.35, "Se": -1.31}, "mean_basin_volumes_Å3": {"Li": 4.0, "Sc": 11.3, "Te": 45.7, "Se": 39.8}}, "structure": {"cell": {"a": 4.064, "c": 7.052}, "sites": [["Li", "1a", 0, 0, 0], ["Sc", "1b", "1/3", "2/3", 0.4614], ["Te", "1c", "2/3", "1/3", 0.2041], ["Se", "1a", 0, 0, 0.648]], "relaxed_in": "r²SCAN+rVV10", "starting_structure": "a calculated one, made by putting other elements into a structure from the Materials Project or the Crystallography Open Database and relaxing it with the learned potential PET-OMat"}, "ground_state": {"method": "r²SCAN+rVV10", "program": "our DFT code", "energy_above_hull_meV_per_atom": 63, "magnetic_order": "none"}, "run_times": {"this_property": ["Our DFT code, r²SCAN+rVV10 single point with Bader charges (4 atoms, 450 k-points): 20 s on 4 vCPUs (Intel Xeon)."]}}